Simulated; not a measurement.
{"formula": "TlNdS2", "space_group": "R-3m", "property": "refractive index and optical absorption", "method": {"name": "r²SCAN+rVV10 by independent particles, moved to HSE06's gap, without excitons, local fields, phonons or spin–orbit coupling", "program": "our DFT code"}, "notes": ["If p, d or f levels of Tl form a band edge, spin–orbit coupling mixes them, which can brighten a weak or forbidden transition, though not one that parity forbids, and can shrink the spread between polarisations. The 4f electrons of Nd are held in the core, so every transition from or to them is missing, and the real crystal can absorb light below these onsets.", "The onsets share the error of HSE06's gap. In our tests on six semiconductors with 4f electrons in the core, HSE06's gap was narrower than the measured one, mostly an edge of absorption, by 0.35 eV on average and by up to 0.6.", "Coordinates of k are in the reciprocal axes of the conventional cell.", "The remaining notes are on the crystal's structure and ground state.", "Nd is calculated as trivalent, with its 4f electrons held in the core, so their moment and levels are left out. Its PAW file is pslibrary's, regenerated with an added f projector that was set by agreement with VASP.", "The gap in r²SCAN+rVV10 is typically 20 to 30% too narrow, by our tests.", "The ground state's values with spin–orbit coupling are our DFT code's without it, plus the changes that VASP finds in r²SCAN, since our DFT code can't add it with our PAW files that hold 4f electrons in the core."], "caution": "Some of these results are doubtful; see the notes after them.", "values": {"refractive_index_at_long_wavelengths": 2.57, "electronic_permittivity": 6.58, "refractive_index_at_589_nm": 2.75, "refractive_index_at_589_nm_by_polarisation": {"across c": 2.73, "along c": 2.77}, "birefringence_at_long_wavelengths": 0.029, "birefringence_at_589_nm": 0.038, "abbe_number": null, "onset_of_direct_absorption_at_1_per_μm_eV": 3.06, "onset_above_band_gap_eV": 0.91, "onset_of_direct_absorption_at_10_per_μm_eV": 3.89, "direct_absorption_at_589_nm_per_μm": 0, "efficiency_of_an_ideal_solar_cell_0.5_μm_thick_by_direct_absorption_percent": 2.6}, "structure": {"cell": {"a": 4.145, "c": 22.288}, "sites": [["Tl", "3a", 0, 0, 0], ["Nd", "3b", 0, 0, 0.5], ["S", "6c", 0, 0, 0.2358]], "relaxed_in": "r²SCAN+rVV10", "starting_structure": "a calculated one from the Materials Project"}, "ground_state": {"method": "r²SCAN+rVV10", "program": "our DFT code", "energy_above_hull_meV_per_atom": 0, "magnetic_order_without_4f_moments": "none"}, "notes_on_the_results": {"notes": ["Every transition is moved up by 0.50 eV, which makes the least direct gap 3.00 eV, as in HSE06. The band gap in HSE06 is 2.16 eV, and without phonons nothing is absorbed between the two.", "The transition across r²SCAN+rVV10's least direct gap, at the zone-boundary point k = (0.5, 0, 0.5), is weak: its Kane energy 2|p|²/m is 0.60 eV, as a mean over polarisations (0.22 across c and 1.4 along c). The first transition at that point whose mean Kane energy is 1 eV or more lies 0.72 eV higher.", "Some polarisation reaches 1 per μm at 3.02 eV, and at 3.24 eV all of them do, a spread of 0.22 eV. By axis, it is first reached at 3.24 eV across c and 3.02 eV along c.", "Up to 10 eV, the mean ε₂, smoothed, has peaks of 12 at 4.4 eV, 13 at 5.6 eV and 3.5 at 8.3 eV.", "The mean index rises by 0.1543 from 656 to 486 nm, for an Abbe number of 11.3, which doesn't count, since with phonons the crystal would absorb some of that light across its indirect gap.", "Sunlight (AM1.5G) offers 11.4 mA/cm² above the band gap of 2.16 eV, of which a film 500 nm thick on a mirror, with no reflection at its front, absorbs 1.5 by direct transitions. With only the radiative loss of a perfect absorber with that gap, a film's efficiency would be 2.6%. With so indirect a gap a real film also absorbs with a phonon's help, as silicon does, and could be far more efficient."], "on_the_method": {"known_error": "We have no test with 4f electrons held in the core, and in our tests on 54 other crystals with direct gaps over 1.2 eV, it missed the refractive index measured below the gap by 3% on average."}}, "run_times": {"this_property": ["Our DFT code, HSE06 single point with band energies, 2 runs (4 atoms, 100 k-points): 1.7 min (bands at 1 k-point) and 2.2 min (bands at 3 k-points) on 16 vCPUs (AMD EPYC).", "Our DFT code, r²SCAN+rVV10 single point with independent-particle optics, 2 runs (4 atoms, 196 k-points): 9 s (1 k-point for the optics, 15 empty bands) and 64 s (26 empty bands) on 4 vCPUs.", "Together these used 67 vCPU-minutes."]}}